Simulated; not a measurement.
{"material": "amorphous As₃₉Sb₁₆Ge₈Te₃₇", "nominal_atomic_percent": {"As": 39.0, "Ge": 8.0, "Sb": 16.0, "Te": 37.0}, "how_its_cells_were_made": "A learned potential (a NEP) cooled 6 melts of about 100 atoms (starting temperature 1200 K) at 0.7 K/ps, under 0.3 GPa, and another, PET-MAD, annealed them. VASP, in r²SCAN+rVV10 without spin, then relaxed each glass's atoms and volume at 0 K. The melts were cooled under a load, which was chosen to bring six trial glasses near their measured densities. So fast a quench leaves more disorder than a real glass has, and the composition may really crystallise or unmix.", "cell": "Number 1 of 6. One cell's values scatter about the glass's.", "atoms_in_the_cell": {"As": 38, "Ge": 8, "Sb": 16, "Te": 36}, "structure": {"method": "A learned potential's quench, last relaxed in r²SCAN+rVV10 by our DFT code.", "cubic_cell_side_angstrom": 14.389, "positions_angstrom": {"As": [[14.35, 1.52, 12.57], [8.55, 3.29, 0.83], [2.66, 8.03, 1.94], [9.78, 6.6, 10.73], [9.1, 0.87, 4.2], [6.99, 1.65, 3.06], [1.06, 12.44, 10.77], [6.38, 11.48, 12.32], [2.88, 3.81, 11.71], [5.66, 1.87, 9.88], [4.12, 10.81, 13.21], [5.99, 13.91, 12.81], [4.56, 14.29, 10.81], [11.13, 10.64, 2.0], [14.23, 3.92, 8.97], [7.28, 14.38, 1.27], [12.57, 9.88, 12.41], [3.11, 10.21, 6.49], [6.21, 3.18, 14.33], [1.72, 7.49, 4.17], [12.17, 9.37, 5.63], [11.85, 13.24, 11.01], [0.29, 1.69, 4.81], [3.79, 2.47, 8.28], [9.3, 5.13, 13.73], [9.76, 9.84, 5.69], [6.11, 12.24, 1.87], [1.05, 9.64, 5.28], [11.14, 5.55, 7.33], [12.32, 6.61, 10.59], [9.38, 13.62, 2.41], [1.36, 11.87, 8.36], [5.6, 2.72, 6.54], [0.7, 10.91, 3.09], [9.93, 7.45, 8.41], [9.19, 9.78, 3.28], [11.85, 4.48, 9.45], [5.48, 4.57, 1.85]], "Ge": [[3.19, 11.16, 10.95], [7.62, 7.02, 7.6], [7.95, 11.9, 3.45], [0.57, 10.57, 12.97], [12.7, 11.05, 3.84], [0.37, 3.7, 11.46], [0.11, 2.36, 2.4], [9.23, 3.97, 7.19]], "Sb": [[7.05, 4.72, 12.3], [12.03, 1.5, 11.24], [2.94, 7.81, 7.87], [2.59, 6.09, 13.14], [6.85, 0.67, 7.79], [11.53, 12.18, 13.42], [2.83, 4.82, 1.43], [12.53, 9.84, 9.67], [1.49, 0.67, 10.51], [10.78, 2.8, 3.09], [3.6, 12.89, 5.04], [5.87, 7.16, 1.4], [9.66, 10.44, 9.35], [11.96, 8.21, 1.33], [14.29, 5.49, 4.99], [5.34, 9.34, 5.19]], "Te": [[4.05, 6.61, 4.91], [6.69, 12.07, 5.72], [13.21, 11.97, 7.77], [9.58, 1.48, 7.82], [14.11, 12.65, 0.09], [1.46, 13.39, 3.17], [8.3, 4.19, 4.76], [3.72, 13.27, 14.07], [12.39, 2.94, 5.5], [13.76, 4.79, 1.99], [8.76, 7.1, 0.99], [2.37, 2.06, 1.05], [0.45, 8.43, 0.47], [12.48, 0.82, 1.76], [11.87, 7.27, 4.02], [7.6, 10.95, 0.17], [8.3, 2.2, 11.5], [9.86, 1.51, 13.75], [8.98, 8.91, 11.66], [9.26, 13.01, 10.58], [5.01, 12.19, 9.26], [3.63, 4.92, 9.46], [10.05, 12.29, 6.56], [6.05, 8.91, 8.27], [4.63, 1.26, 4.42], [5.18, 7.3, 13.03], [13.58, 1.32, 8.69], [3.91, 10.27, 2.57], [0.18, 7.09, 7.55], [7.11, 4.67, 8.57], [7.76, 6.94, 4.96], [13.17, 5.38, 12.76], [2.02, 3.57, 5.42], [11.86, 13.42, 4.68], [2.01, 8.88, 10.38], [2.12, 14.13, 7.2]]}}, "density": {"method": "The volume that VASP's r²SCAN+rVV10 gave after the learned potential's quench.", "known_error": "It was about 4% under the measured density in 32 chalcogenide glasses and films.", "g_per_cm3": 5.56}, "thermal_conductivity": {"method": "Calculated by the harmonic theory of Allen and Feldman, in r²SCAN+rVV10 without spin, by our plane-wave PAW DFT code. That relaxed the cell's atoms again at its volume, to 0.003 eV/Å, and found its force constants by perturbation theory, at 300 eV and Γ. They were interpolated to 4×4×4 wavevectors. The long-ranged forces of the Born charges are left out in this cell, and the levels there are smeared by 0.05 eV. A mode's diffusivity sums its couplings to the others by the heat flux, and we gave that sum's delta function a Gaussian's standard deviation of 0.34 meV, which is four spacings of the lower half of the modes. The modes have Bose–Einstein statistics, and the structure is frozen at every temperature. Anharmonicity, the long free paths of sound waves, any electrons' heat and a film's interfaces are left out.", "known_error": "It usually reads low, and it failed its check on changes. For about 35 chalcogenide glasses and films at room temperature, it gave a median of about 0.75 of the measured value, and 0.6 to 1.15 for eight in ten. Most bulk selenides read about 0.7, as did Ge₂Sb₂Te₅, the best-measured film, while one laboratory's films and two Te-rich glasses mostly read high. It followed the changes among bulk Ge–Ga–Se glasses, but among like tellurides it did worse than assuming none. Other temperatures are unchecked, and many such glasses soften or crystallise below 600 K.", "at_300_k_w_per_m_k": 0.151, "along_x_y_and_z_at_300_k_w_per_m_k": [0.16, 0.154, 0.139], "by_temperature_w_per_m_k": {"100 K": 0.142, "150 K": 0.147, "200 K": 0.149, "250 K": 0.15, "300 K": 0.151, "400 K": 0.152, "500 K": 0.152, "600 K": 0.152}, "notes_on_the_results": {"cautions": ["Its response to a field was very uneven, or off by over 10% by the program's estimate, so it was run again without the field."]}}, "run_times": ["r²SCAN+rVV10 relaxation, perturbation theory with a field and Allen–Feldman sums in our DFT code (98 atoms): 1,297 s on 16 vCPUs (AMD EPYC).", "r²SCAN+rVV10 relaxation, perturbation theory and Allen–Feldman sums in our DFT code (98 atoms): 818 s on 16 vCPUs (AMD EPYC)."]}